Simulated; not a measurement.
{"formula": "Ca2Pd4AgSn3", "space_group": "P-4m2", "property": "Mössbauer parameters", "of": {"nucleus": "119Sn"}, "method": {"name": "r²SCAN", "program": "dft", "known_error": "In our tests its isomer shifts missed 27 measured ones by 0.12 mm/s on average, and its splittings were typically a quarter off, and too large for tin(II)."}, "notes": ["The parameters are for atoms at rest. Velocities are for the γ ray of 23.87 keV. The splitting has the sign of eQVzz, for the excited level's tabulated quadrupole moment Q of −132 mb (Stone, IAEA, INDC(NDS)-0833, 2021). A site's number counts its element's sites in the structure's order.", "The isomer shift is against CaSnO₃ or SnO₂, from the density at the nucleus by a straight line that is fitted to the measured shifts of 27 sites. How well it ranks similar crystals hasn't been tested.", "Spin–orbit coupling is left out, which can move the gradients at and beside Sn. In our tests it moved some heavy elements' by next to nothing, and Bi's in Bi₂Se₃ by over half."], "structure": {"cell": {"a": 4.381, "c": 11.318}, "sites": [["Ca", "2g", 0, 0.5, 0.2562], ["Pd", "1a", 0, 0, 0], ["Pd", "1b", 0.5, 0.5, 0], ["Pd", "2g", 0, 0.5, 0.642], ["Ag", "1c", 0.5, 0.5, 0.5], ["Sn", "1d", 0, 0, 0.5], ["Sn", "2g", 0, 0.5, 0.8699]], "relaxed_in": "r²SCAN", "starting_structure": "a calculated one from the Alexandria database"}, "values": {"sites": {"Sn1": {"isomer_shift_mm_per_s": 1.88, "quadrupole_splitting_mm_per_s": 0.79, "Vzz_1e21_V_per_m2": -9.55, "asymmetry": 0, "Vzz_axis": "along c"}, "Sn2": {"isomer_shift_mm_per_s": 1.78, "quadrupole_splitting_mm_per_s": 0.43, "Vzz_1e21_V_per_m2": -5.13, "asymmetry": 0.17, "Vzz_axis": "along c (towards a neighbouring Pd)"}}, "mean_isomer_shift_mm_per_s": 1.81}, "ground_state": {"method": "r²SCAN", "program": "dft", "energy_above_hull_meV_per_atom": 49, "magnetic_order": "none"}, "notes_on_the_results": {"notes": ["By Löwdin's projections, Sn1's valence shell holds 1.50 s and 3.01 p electrons, of which the p orbital along the axis of Vzz holds 1.08 electrons, and the two across it 0.97 each on average; Sn2's valence shell holds 1.42 s and 2.94 p electrons, of which the p orbital along the axis of Vzz holds 0.97 electrons, and the two across it 0.99 each on average. These counts move charge from anions to cations, so they compare only between sites with like neighbours, and to about 0.03 electron. In our tests an imbalance of under 0.2 electron followed the gradient poorly. In a few test crystals an s electron was worth about +3.6 mm/s of shift, and a p electron −0.4."]}, "run_times": {"this_property": ["r²SCAN single point with electric field gradients (10 atoms, 1,690 k-points): 25 s on 16 vCPUs (AMD EPYC).", "r²SCAN single point with electric field gradients (10 atoms, 864 k-points): 1.8 min on 4 vCPUs (Intel Xeon).", "r²SCAN single point (10 atoms, 384 k-points): 77 s on 4 vCPUs (Intel Xeon).", "Together these used 19 vCPU-minutes."]}}